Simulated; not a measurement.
{"formula": "NaGe3P3", "space_group": "Pmc2_1", "property": "Seebeck coefficient against doping and temperature", "of": {"carriers": "holes"}, "method": {"name": "Boltzmann equation at a constant relaxation time, on r²SCAN's bands with spin–orbit coupling", "program": "The DFT code and BoltzTraP2 26.3.1", "known_error": "In our only tests with gaps over 1 eV in r²SCAN, on three oxides and TiCoSb, whose gaps reach 2.2 eV, it fell short of all 14 measured coefficients, typically by a third. Our checks add no k-points between the lines that a note describes, so a value can occasionally be off by several times what they show, above all where many bands cross near an edge, as in a supercell."}, "notes": ["Each mass is that of one parabolic band with as many holes and the same conductivity or Seebeck coefficient.", "The values without an axis are for grains of all orientations side by side.", "While one sign of carrier conducts, the coefficient depends on how the relaxation time changes with energy, and not on its length. The second set of values has scattering in proportion to the density of states, which in doped crystals missed measurements by more, nearly always falling short, and sometimes had the wrong sign.", "The highest power factor is sought among the dopings of 10¹⁷ to 10²¹ per cm³ that give the coefficient the carriers' own sign, and leave the Fermi level within 0.5 eV of the gap.", "Doping only moves the Fermi level in the static crystal's bands, which is crude at 10²¹ per cm³. Phonon drag and polarons are left out, and whether the crystal can be so doped or so heated isn't calculated.", "The remaining notes are on the crystal's structure and ground state.", "The gap in r²SCAN is typically 20 to 30% too narrow, by our tests."], "values": {"net_doping_per_cm3": [1e+18, 1e+19, 1e+20, 1e+21], "seebeck_coefficient_microvolt_per_K": {"300 K": [592, 395, 204, 52], "600 K": [670, 472, 275, 91], "900 K": [707, 510, 313, 121]}, "seebeck_coefficient_with_scattering_by_density_of_states_microvolt_per_K": {"300 K": [542, 345, 157, 39], "600 K": [628, 430, 235, 71], "900 K": [660, 477, 281, 99]}, "seebeck_coefficient_by_axis_microvolt_per_K": {"a": {"300 K": [612, 415, 224, 72], "600 K": [698, 500, 303, 118], "900 K": [737, 541, 343, 151]}, "b": {"300 K": [588, 390, 200, 46], "600 K": [662, 464, 267, 74], "900 K": [692, 496, 298, 99]}, "c": {"300 K": [587, 389, 198, 44], "600 K": [661, 463, 266, 82], "900 K": [697, 500, 302, 110]}}, "conductivity_over_relaxation_time_1e18_per_ohm_m_s": {"300 K": [0.029, 0.29, 2.8, 22], "600 K": [0.024, 0.24, 2.4, 19], "900 K": [0.021, 0.21, 2.0, 17]}, "conductivity_over_relaxation_time_by_axis_1e18_per_ohm_m_s": {"a": {"300 K": [0.017, 0.17, 1.7, 18], "600 K": [0.017, 0.17, 1.8, 17], "900 K": [0.017, 0.17, 1.7, 16]}, "b": {"300 K": [0.024, 0.24, 2.3, 17], "600 K": [0.019, 0.19, 1.9, 14], "900 K": [0.015, 0.15, 1.5, 12]}, "c": {"300 K": [0.046, 0.46, 4.4, 30], "600 K": [0.037, 0.36, 3.5, 26], "900 K": [0.03, 0.3, 2.9, 23]}}, "undoped_seebeck_coefficient_microvolt_per_K": {"900 K": -361}, "undoped_seebeck_coefficient_with_scattering_by_density_of_states_microvolt_per_K": {"900 K": -740}, "undoped_seebeck_coefficient_by_axis_microvolt_per_K": {"a": {"900 K": -505}, "b": {"900 K": -351}, "c": {"900 K": -246}}, "undoped_conductivity_over_relaxation_time_1e18_per_ohm_m_s": {"900 K": 0.0014}, "undoped_conductivity_over_relaxation_time_by_axis_1e18_per_ohm_m_s": {"a": {"900 K": 0.0014}, "b": {"900 K": 0.001}, "c": {"900 K": 0.0017}}, "undoped_carriers_of_each_sign_per_cm3": {"900 K": 1.9e+16}, "fermi_level_below_the_valence_band_top_eV": {"300 K": [-0.11, -0.05, 0.02, 0.15], "600 K": [-0.29, -0.17, -0.04, 0.13], "900 K": [-0.48, -0.3, -0.11, 0.11]}, "conductivity_mass_in_electron_masses": {"300 K": [0.98, 0.98, 1.0, 1.3], "600 K": [1.2, 1.2, 1.2, 1.5], "900 K": [1.4, 1.4, 1.4, 1.7]}, "seebeck_mass_in_electron_masses": {"300 K": [2.2, 2.2, 2.1, 1.8], "600 K": [2.0, 2.0, 1.9, 1.6], "900 K": [1.8, 1.8, 1.7, 1.5]}, "highest_power_factor_over_relaxation_time_1e10_W_per_m_K2_s": {"300 K": 13, "600 K": 23, "900 K": 29}, "doping_at_that_power_factor_per_cm3": {"300 K": 2e+20, "600 K": 3e+20, "900 K": 5e+20}, "seebeck_coefficient_at_that_power_factor_microvolt_per_K": {"300 K": 149, "600 K": 174, "900 K": 183}, "gap_of_these_bands_eV": 1.39}, "structure": {"cell": {"a": 3.63, "b": 8.412, "c": 10.444}, "sites": [["Na", "2a", 0, 0.1345, 0], ["Ge", "2a", 0, 0.2053, 0.2854], ["Ge", "2a", 0, 0.502, 0.8508], ["Ge", "2b", 0.5, 0.317, 0.5853], ["P", "2a", 0, 0.2725, 0.7209], ["P", "2b", 0.5, 0.129, 0.4226], ["P", "2b", 0.5, 0.434, 0.9875]], "relaxed_in": "r²SCAN", "starting_structure": "a measured one from the Crystallography Open Database"}, "ground_state": {"method": "r²SCAN", "program": "dft", "energy_above_hull_meV_per_atom": 0, "magnetic_order": "none"}, "notes_on_the_results": {"notes": ["The bands have a gap of 1.39 eV, against a gap of 1.39 eV without spin–orbit coupling.", "Within 0.3 eV of their top, the valence bands have maxima at the zone-boundary point k = (0, 0.5, 0) (one valley) and at the zone-boundary point k = (0, 0, 0.5) (one valley, shared by 2 bands). Here k is in the reciprocal axes of the conventional cell. Valleys with a barrier of under 15 meV between them count as one. Where two bands cross, the interpolation can make the crossing look like a valley.", "The sums count the calculated bands' states within 1.2 eV of the band edges, with BoltzTraP2's limit on the Fermi function's argument (fd._FD_XMAX) set to 60. For the second set, our script finds the mean squared velocity at each energy in bins of 0.005 meV, on up to eight randomly shifted k-meshes.", "BoltzTraP2 interpolated the bands from 542 k-points that symmetry leaves distinct, and misses further points near the edges by about 1 meV. The crystal's lattice planes lie up to 10.4 Å apart, so each k-point near a band edge was put on a line of 12 across the zone, at right angles to those planes. As a check, the sums were repeated with lines of half as many, and with a Fourier series that is smoother from one line to the next, each time with other random shifts. That changes the given tables of Seebeck coefficients and conductivities by 2% or less, with a coefficient's size taken as at least 86 μV/K and at most 500.", "At 900 K and light doping, the undoped crystal's own electrons and holes shrink the second set's values. Those values then hang on the gap.", "The undoped values hang on the gap, and the coefficient above all on the assumption that electrons and holes have the same relaxation time. At 900 K they hold only for a perfect crystal, since a real one's defects can outnumber so few carriers. At 300 and 600 K so few carriers cross the gap that they aren't given."]}, "run_times": {"this_property": ["r²SCAN+SOC single point with band energies, 3 runs (14 atoms, 32 k-points): from 28 s (bands at 30 k-points) to 32 s (bands at 124 k-points) on 16 vCPUs, summing to 88 s.", "r²SCAN+SOC single point with band energies, 2 runs (14 atoms, 32 k-points, bands at 164 k-points): 99 s to 2.9 min each on 16 vCPUs (Intel Xeon).", "BoltzTraP2, band interpolation and Boltzmann transport, 3 runs (14 atoms, 26 bands): from 30 s to 32 s (both of those: 542 irreducible k-points) on 4 vCPUs (AMD EPYC), summing to 94 s.", "BoltzTraP2, band interpolation and search for valleys (14 atoms, 26 bands, 220 irreducible k-points): 2 s on 4 vCPUs (AMD EPYC).", "Together these used 1.7 vCPU-hours."]}}